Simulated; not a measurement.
{"material": "ZnS with Mg on 4.17% of the cation sites, stress-free", "series": ["Wurtzites with 2 Mg on cation sites, in a cell of 48 formula units, stress-free: the host changes", "ZnS with 2 X on cation sites, in a cell of 48 formula units, stress-free: the element X changes", "ZnS with n Mg on cation sites, in a cell of 48 formula units, stress-free: the number n changes"], "method": "Plane-wave PAW DFT in our DFT code, with static nuclei, in a neutral periodic cell of 48 formula units, Zn46Mg2S48. Structures were searched with the learned potential PET-MAD, which also proposed the steps, and relaxed on r²SCAN+rVV10's forces at the k-point (¼, ¼, ¼). Values in r²SCAN, PBEsol and LDA are each relaxed again in that functional, on its own lattice, and HSE06's are single points on the r²SCAN+rVV10 structures. Energies, gaps and charges are taken on four k-points that include Γ, after a search for lower electronic states, which also tries spin in the main method, and in the others if the gap is narrow. A gap is between the last filled and the first empty level there, a defect's included. The smooth cutoff is centred at 570 eV, or 510 eV in HSE06. The cell's size and c/a are free, and it keeps its hexagonal shape. The cations are in one fixed quasi-random arrangement. Coordinations are Hoppe's effective ones, with their weighted bond lengths. The dopants' and vacancies' sites aren't searched again in the reversed state, so it can differ in energy. Uniform reversal is a climbing elastic band on which the columns of atoms along c are held in step. The atoms are otherwise free. A barrier is its top over the starting state. That top wasn't tested for a second unstable direction, so a lower way may lie beside it. The polarisation is half the charge that a reversal moves along c, by Berry phases. Those phases, and the images' and the reversed state's energies, are at (¼, ¼, ¼). The steepest slope is the field along c at which the band's own path would run downhill throughout. Nothing is relaxed in a field, so it only estimates the intrinsic coercive field. Real films switch by nuclei and moving walls, at lower fields. The free path holds no atoms, and its barrier depends on the cell's size. It was searched with PET-MAD, on which its way between the saddles rests. The other methods have only the saddle that is highest in the main one.", "known_errors": ["The checks against measurements give mean differences, for r²SCAN+rVV10 unless another method is named. Our marks were set beforehand. A value's is in brackets, and changes between compositions or stresses have to be within 50% of their size, with 80% going the right way.", "The polarisation, against the remanent one of AlScN, AlBN, AlYN, AlGdN, GaScN and ZnMgO films: 7% off on 15 values (mark 10%); the changes are 37% off; 6 of 6 go the right way. This met our marks.", "The steepest slope of a uniform reversal's energy against its polarisation, in stress-free cells, against alloy films' coercive fields: 4.0 times as large on 9 values (mark 50%). This missed our marks. In clamped AlScN it's 6 times. Films switch by nuclei and moving walls.", "That slope's relative changes, against those of coercive fields: the changes are 39% off; 12 of 14 go the right way. This met our marks.", "Barriers have no measured values. Other dopants weren't checked, nor the effects of vacancies.", "VASP's r²SCAN+rVV10 differs by 1% on 6 barriers (of 228 meV per formula unit on average).", "In undoped crystals, on 24 barriers (of 409 meV per formula unit on average), the differences from the RPA are 3% for r²SCAN+rVV10, 4% for r²SCAN, 8% for PBEsol, 4% for LDA and 2% for HSE06.", "The free path is searched twice, the second time harder, and the lower sound one is kept. ", "Our DFT code warns that the Berry phases' mesh is coarse, but 2×2×4 k-points changed 7 polarisations by 0.2% at most.", "Another quasi-random arrangement of the dopants changed 12 uniform barriers by 4% on average, and 19 meV per formula unit at most."], "starting_state": {"r²SCAN+rVV10": {"a_A": 3.8, "c_A": 6.236, "c_over_a": 1.641, "mean_u": 0.3742, "least_and_most_buckling_of_a_column_A": [0.74, 0.79], "volume_per_cation_site_A3": 38.99, "by_element": {"Zn": {"coordination": 4.0, "bond_A": 2.327, "bader_charge_e": 0.97}, "Mg": {"coordination": 4.0, "bond_A": 2.413, "bader_charge_e": 1.67}, "S": {"coordination": 4.0, "bond_A": 2.33, "bader_charge_e": -1.0}}}, "gap_eV": {"r²SCAN+rVV10": 2.82, "HSE06": 3.53}}, "uniform_reversal": {"by the layered hexagonal structure": {"motion": "Each buckled layer flattens, and buckles the other way.", "barrier_meV_per_formula_unit": {"r²SCAN+rVV10": 336.6, "r²SCAN": 335.1, "PBEsol": 327.1, "LDA": 346.6, "HSE06": 323.3}, "polarisation_uC_per_cm2": {"r²SCAN+rVV10": 63.8, "r²SCAN": 63.2, "PBEsol": 64.0, "LDA": 65.7}, "steepest_slope_as_a_field_there_and_back_MV_per_cm": {"r²SCAN+rVV10": [33.7, 33.7], "r²SCAN": [30.7, 30.7], "PBEsol": [37.6, 37.1]}, "reversed_state's_energy_meV_per_formula_unit": {"r²SCAN+rVV10": 0.0, "r²SCAN": 0.0, "PBEsol": 0.0, "LDA": 0.0}, "no_field": "In LDA the band takes another way, or is too irregular for one.", "r²SCAN+rVV10": {"anions'_mean_travel_against_the_cations_A": 1.57, "effective_charge_of_an_anion_over_that_travel_e": -1.98, "images": {"charge_switched_uC_per_cm2": [0.0, 2.4, 7.3, 17.3, 31.1, 46.6, 63.8, 81.2, 96.8, 110.7, 120.6, 125.3, 127.6], "energy_meV_per_formula_unit": [0.0, 14.9, 54.8, 127.0, 222.4, 303.4, 336.8, 302.6, 220.2, 124.5, 53.3, 14.4, 0.0], "largest_force_left_eV_per_A": 0.02}}, "top": {"r²SCAN+rVV10": {"a_A": 3.953, "c_A": 5.787, "c_over_a": 1.464, "mean_u": 0.5, "least_and_most_buckling_of_a_column_A": [0.0, 0.0], "volume_per_cation_site_A3": 39.15, "by_element": {"Zn": {"coordination": 3.3, "bond_A": 2.301, "bader_charge_e": 1.0}, "Mg": {"coordination": 4.5, "bond_A": 2.487, "bader_charge_e": 1.69}, "S": {"coordination": 3.4, "bond_A": 2.309, "bader_charge_e": -1.03}}}, "gap_eV": {"r²SCAN+rVV10": 1.93, "HSE06": 2.63}}}}, "lowest_free_path_found": {"search": "PET-MAD relaxed 10 paths, towards 1 reversed state. The one that was kept, by its r²SCAN+rVV10 top, began as the route by the layered hexagonal structure, taken by single columns. It has 22 high summits in PET-MAD, of which r²SCAN+rVV10 refined 4.", "barrier_meV_per_formula_unit": {"r²SCAN+rVV10": 84.1, "r²SCAN": 77.3, "PBEsol": 77.0, "LDA": 86.0, "HSE06": 70.2}, "r²SCAN+rVV10": {"barrier_eV_per_cell": 4.04, "barrier_over_the_lowest_uniform_one": 0.25, "columns_at_the_top": {"under a fifth of the way": 8, "on their way": 1, "over four fifths of the way": 15}}, "top": {"r²SCAN+rVV10": {"a_A": 3.828, "c_A": 6.297, "c_over_a": 1.645, "mean_u": 0.5382, "least_and_most_buckling_of_a_column_A": [-0.82, 0.82], "volume_per_cation_site_A3": 39.95, "by_element": {"Zn": {"coordination": 4.0, "bond_A": 2.327, "bader_charge_e": 0.98}, "Mg": {"coordination": 4.0, "bond_A": 2.422, "bader_charge_e": 1.67}, "S": {"coordination": 4.0, "bond_A": 2.33, "bader_charge_e": -1.0}}}, "gap_eV": {"r²SCAN+rVV10": 2.8, "HSE06": 3.5}}}, "changes": {"from": "ZnS, stress-free", "the barrier to uniform reversal by the layered hexagonal structure, in meV per formula unit": {"r²SCAN+rVV10": -13.1, "r²SCAN": -13.8, "PBEsol": -14.1, "LDA": -15.0, "HSE06": -11.8, "methods_agree_on_the_sign": "yes"}, "the barrier on the lowest free path found, in meV per formula unit": {"r²SCAN+rVV10": -3.7, "r²SCAN": -3.6, "PBEsol": -3.9, "LDA": -4.1, "HSE06": -3.5, "methods_agree_on_the_sign": "yes"}, "the polarisation that reverses by the layered hexagonal structure, in μC/cm²": {"r²SCAN+rVV10": -0.4, "r²SCAN": -0.3, "PBEsol": -0.4, "LDA": -0.4, "methods_agree_on_the_sign": "too close to tell"}}, "r²SCAN+rVV10_structure_at_the_top_by_the_layered_hexagonal_structure": {"cell_A": [[11.858, 0.0, 0.0], [0.0, 13.693, 0.0], [0.0, 0.0, 11.574]], "fractional_positions": {"Zn": "0.0031 0.9987 0.9628; 0.1694 0.2490 0.9607; 0.0027 0.1676 0.2109; 0.1664 0.4181 0.2150; 0.9958 0.0015 0.4739; 0.1624 0.2555 0.4763; 0.9993 0.1663 0.7263; 0.1664 0.4172 0.7221; 0.0007 0.5004 0.9606; 0.1678 0.7520 0.9629; 0.0042 0.6651 0.2133; 0.1649 0.9156 0.2377; 0.9973 0.4991 0.4763; 0.1638 0.7438 0.4736; 0.9969 0.6680 0.7242; 0.1660 0.9155 0.7007; 0.3333 0.9997 0.9683; 0.4972 0.2481 0.9635; 0.3308 0.1694 0.2376; 0.4957 0.4117 0.2137; 0.5043 0.2550 0.4733; 0.3340 0.1673 0.7000; 0.5028 0.4186 0.7237; 0.3335 0.5000 0.9607; 0.4985 0.7527 0.9875; 0.3290 0.6649 0.2155; 0.4985 0.9214 0.2363; 0.3336 0.5006 0.4771; 0.5015 0.7453 0.4508; 0.3360 0.6681 0.7225; 0.5015 0.9139 0.6996; 0.6640 0.9986 0.9643; 0.8336 0.2494 0.9647; 0.6665 0.1661 0.2100; 0.8376 0.4111 0.2108; 0.6710 0.0017 0.4718; 0.8335 0.2486 0.4724; 0.6665 0.1667 0.7264; 0.8305 0.4177 0.7264; 0.6660 0.4994 0.9871; 0.8340 0.7511 0.9863; 0.8362 0.9229 0.2134; 0.6692 0.4973 0.4494; 0.8351 0.7511 0.4495; 0.6667 0.6670 0.7188; 0.8322 0.9147 0.7243", "Mg": "0.3329 0.0007 0.4691; 0.6671 0.6660 0.2180", "S": "0.0028 0.0023 0.2153; 0.1666 0.2519 0.2159; 0.0009 0.1668 0.4711; 0.1652 0.4202 0.4673; 0.0000 0.9991 0.7214; 0.1668 0.2503 0.7211; 0.0005 0.1668 0.9661; 0.1673 0.4164 0.9698; 0.9991 0.4999 0.2160; 0.1668 0.7503 0.2157; 0.9972 0.6643 0.4718; 0.1571 0.9107 0.4682; 0.9995 0.4999 0.7210; 0.1665 0.7494 0.7208; 0.0000 0.6675 0.9657; 0.1693 0.9174 0.9702; 0.3307 0.0023 0.2351; 0.4986 0.2470 0.2158; 0.3331 0.1777 0.4706; 0.5014 0.4197 0.4713; 0.3337 0.9994 0.7023; 0.5004 0.2508 0.7210; 0.3330 0.1638 0.9670; 0.4996 0.4159 0.9661; 0.3338 0.4998 0.2207; 0.4908 0.7551 0.2176; 0.3336 0.6671 0.4723; 0.5092 0.9116 0.4695; 0.3335 0.5000 0.7171; 0.5027 0.7492 0.7207; 0.3339 0.6663 0.9657; 0.4973 0.9175 0.9664; 0.6665 0.9995 0.2147; 0.8348 0.2465 0.2198; 0.6661 0.1668 0.4665; 0.8334 0.4147 0.4712; 0.6661 0.0003 0.7214; 0.8327 0.2502 0.7173; 0.6665 0.1667 0.9699; 0.8331 0.4164 0.9660; 0.6669 0.4889 0.2165; 0.8429 0.7559 0.2189; 0.6693 0.6644 0.4520; 0.8332 0.9164 0.4714; 0.6670 0.5028 0.7201; 0.8307 0.7493 0.7168; 0.6662 0.6672 0.9848; 0.8335 0.9173 0.9663"}}, "run_times": ["one route's r²SCAN+rVV10 relaxations and elastic bands in our DFT code, with starts and steps from PET-MAD (96 atoms): 1,462 s on 8 vCPUs (AMD EPYC 9755).", "a search for paths with PET-MAD, and its r²SCAN+rVV10 saddles in our DFT code, 2 runs (96 atoms): 2,242 to 5,599 s each on 16 vCPUs (AMD EPYC 9755).", "r²SCAN+rVV10 single points in our DFT code, with a search for lower electronic states and Bader charges (96 atoms): 1,247 s on 8 vCPUs (AMD EPYC 9755).", "the phases, bands and saddle relaxed again in r²SCAN, in our DFT code, with steps from PET-MAD (96 atoms): 1,737 s on 8 vCPUs (AMD EPYC 9755).", "r²SCAN single points in our DFT code, with a search for lower electronic states (96 atoms): 192 s on 8 vCPUs (AMD EPYC 9755).", "the phases, bands and saddle relaxed again in PBEsol, in our DFT code, with steps from PET-MAD (96 atoms): 1,220 s on 8 vCPUs (AMD EPYC 9755).", "PBEsol single points in our DFT code, with a search for lower electronic states (96 atoms): 186 s on 8 vCPUs (AMD EPYC 9755).", "the phases, bands and saddle relaxed again in LDA, in our DFT code, with steps from PET-MAD (96 atoms): 842 s on 8 vCPUs (AMD EPYC 9755).", "LDA single points in our DFT code, with a search for lower electronic states (96 atoms): 134 s on 8 vCPUs (AMD EPYC 9755).", "HSE06 single points in our DFT code, with a search for lower electronic states (96 atoms): 52 s on one H100.", "r²SCAN+rVV10 single points in our DFT code, with a search for lower electronic states and Berry phases (96 atoms): 345 s on 8 vCPUs (AMD EPYC 9755).", "r²SCAN single points in our DFT code, with a search for lower electronic states and Berry phases (96 atoms): 319 s on 8 vCPUs (AMD EPYC 9755).", "PBEsol single points in our DFT code, with a search for lower electronic states and Berry phases (96 atoms): 304 s on 8 vCPUs (AMD EPYC 9755).", "LDA single points in our DFT code, with a search for lower electronic states and Berry phases (96 atoms): 258 s on 8 vCPUs (AMD EPYC 9755)."]}